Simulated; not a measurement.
{"formula": "La3Rh6Sb2", "space_group": "Im-3m", "property": "Bader charges", "method": {"name": "r²SCAN, with Bader's analysis of the density", "program": "our DFT code", "known_error": "In our tests on over 100 crystals, our DFT code's and VASP's mean charges of an element differed by 0.01 e in the median, and by about 0.3 e at most, in perchlorates, where our DFT code's match a calculation with all the electrons."}, "notes": ["A Bader charge is not an oxidation state: in a salt it's usually smaller, and in an alloy it also counts how the atoms share the space.", "Our own script averages the atoms' charges, and gives any maximum of the density on a bond between two like atoms of a non-metal or metalloid to those atoms.", "Electrons between the atoms, as in an electride, count as an atom's unless the density has a maximum there.", "The values leave out spin–orbit coupling.", "The remaining notes are on the crystal's structure and ground state.", "r²SCAN can give a metal moments that are too large, or that the real one lacks, and can choose the wrong order."], "caution": "The crystal's structure or ground state is in some doubt; see the notes after the results.", "values": {"mean_charges_e": {"La": 1.28, "Rh": -0.55, "Sb": -0.24}, "mean_basin_volumes_Å3": {"La": 22.8, "Rh": 17.5, "Sb": 24.0}, "electrons_outside_the_atoms_per_formula_unit": 0.05}, "structure": {"cell": {"a": 9.618}, "sites": [["La", "12e", 0.2901, 0, 0], ["Rh", "24h", 0, 0.3501, 0.3501], ["Sb", "8c", 0.25, 0.25, 0.25]], "relaxed_in": "r²SCAN", "starting_structure": "a calculated one from the Alexandria database"}, "ground_state": {"method": "r²SCAN", "program": "our DFT code", "energy_above_hull_meV_per_atom": 24, "magnetic_order": "ferromagnetic", "kind_of_order_is_decided_in_this_method": false}, "notes_on_the_results": {"notes": ["The density has maxima away from the nuclei, whose 0.05 electrons per formula unit belong to no atom.", "The remaining notes are on the crystal's structure and ground state.", "The magnetic order is undecided, since a rougher run with opposed spins, which are slight within the atomic spheres, ended near or below parallel spins and wasn't followed up."]}, "run_times": {"this_property": ["Our DFT code, r²SCAN single point with Bader charges (22 atoms, 6×6×6 k-mesh, spin-polarised): 78 s on 16 vCPUs (Intel Xeon)."]}}